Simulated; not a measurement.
{"formula": "BaMgF4", "space_group": "Cmc2_1", "property": "Seebeck coefficient against doping and temperature", "of": {"carriers": "holes"}, "method": {"name": "Boltzmann equation at a constant relaxation time, on HSE06's bands with spin–orbit coupling, as our own script fitted them to its levels and r²SCAN's", "program": "The DFT code and BoltzTraP2 26.3.1"}, "notes": ["BoltzTraP2 interpolated the bands from 104 k-points that symmetry leaves distinct, and misses further points near the edges by about 3 meV.", "Each mass is that of one parabolic band with as many holes and the same conductivity or Seebeck coefficient.", "The values without an axis are for grains of all orientations side by side.", "While one sign of carrier conducts, the coefficient depends on how the relaxation time changes with energy, and not on its length. The second set of values has scattering in proportion to the density of states, which in doped crystals missed measurements by more, nearly always falling short, and sometimes had the wrong sign.", "Doping only moves the Fermi level in the static crystal's bands, which is crude at 10²¹ per cm³. Phonon drag and polarons are left out, and whether the crystal can be so doped or so heated isn't calculated.", "The remaining notes are on the crystal's structure and ground state.", "The gap of a halide in r²SCAN is typically 25 to 35% too narrow, by our tests."], "caution": "Some of these results are doubtful; see the notes after them.", "structure": {"cell": {"a": 4.124, "b": 14.477, "c": 5.819}, "sites": [["Ba", "4a", 0, 0.148, 0], ["Mg", "4a", 0, 0.4141, 0.0366], ["F", "4a", 0, 0.079, 0.5453], ["F", "4a", 0, 0.3039, 0.2337], ["F", "4a", 0, 0.333, 0.772], ["F", "4a", 0, 0.4753, 0.3462]], "relaxed_in": "r²SCAN", "starting_structure": "a measured one from the Crystallography Open Database"}, "values": {"net_doping_per_cm3": [1e+18, 1e+19, 1e+20, 1e+21], "seebeck_coefficient_microvolt_per_K": {"300 K": [847, 648, 450, 253], "600 K": [899, 701, 502, 304], "900 K": [926, 728, 530, 331]}, "seebeck_coefficient_with_scattering_by_density_of_states_microvolt_per_K": {"300 K": [773, 575, 379, 200], "600 K": [874, 676, 478, 282], "900 K": [913, 715, 516, 318]}, "seebeck_coefficient_by_axis_microvolt_per_K": {"a": {"300 K": [849, 651, 453, 255], "600 K": [902, 704, 506, 307], "900 K": [930, 731, 533, 334]}, "b": {"300 K": [843, 645, 447, 251], "600 K": [898, 700, 501, 303], "900 K": [928, 729, 531, 332]}, "c": {"300 K": [845, 647, 449, 253], "600 K": [895, 697, 498, 299], "900 K": [922, 723, 525, 326]}}, "conductivity_over_relaxation_time_1e18_per_ohm_m_s": {"300 K": [0.0025, 0.025, 0.25, 2.4], "600 K": [0.0018, 0.018, 0.18, 1.7], "900 K": [0.0014, 0.014, 0.14, 1.4]}, "conductivity_over_relaxation_time_by_axis_1e18_per_ohm_m_s": {"a": {"300 K": [0.0034, 0.034, 0.34, 3.3], "600 K": [0.0025, 0.025, 0.25, 2.4], "900 K": [0.002, 0.02, 0.2, 2.0]}, "b": {"300 K": [0.0016, 0.016, 0.16, 1.5], "600 K": [0.0011, 0.011, 0.11, 1.1], "900 K": [0.00087, 0.0087, 0.087, 0.86]}, "c": {"300 K": [0.0025, 0.025, 0.25, 2.4], "600 K": [0.0018, 0.018, 0.18, 1.7], "900 K": [0.0014, 0.014, 0.14, 1.3]}}, "fermi_level_below_the_valence_band_top_eV": {"300 K": [-0.19, -0.13, -0.07, -0.01], "600 K": [-0.44, -0.32, -0.2, -0.08], "900 K": [-0.71, -0.53, -0.35, -0.17]}, "conductivity_mass_in_electron_masses": {"300 K": [11, 11, 11, 12], "600 K": [16, 16, 16, 16], "900 K": [20, 20, 20, 20]}, "seebeck_mass_in_electron_masses": {"300 K": [15, 15, 15, 15], "600 K": [12, 12, 12, 11], "900 K": [9.5, 9.5, 9.5, 9.4]}, "highest_power_factor_over_relaxation_time_1e10_W_per_m_K2_s": {"300 K": 15, "600 K": 16, "900 K": 15}, "doping_at_that_power_factor_per_cm3": {"300 K": 1e+21, "600 K": 1e+21, "900 K": 1e+21}, "seebeck_coefficient_at_that_power_factor_microvolt_per_K": {"300 K": 253, "600 K": 304, "900 K": 331}, "gap_of_these_bands_eV": 9.28}, "ground_state": {"method": "r²SCAN", "program": "dft", "energy_above_hull_meV_per_atom": 4, "magnetic_order": "none"}, "notes_on_the_results": {"notes": ["The holes are so heavy that they may hop rather than move in bands, which the calculation assumes.", "The bands are r²SCAN's, corrected by a fit to HSE06's own levels at 42 k-points. Near the edges the fit misses a point that is left out of it by about 2 meV, on average.", "The bands have a gap of 9.28 eV, against a gap of 8.00 eV in r²SCAN with spin–orbit coupling.", "Within 0.3 eV of their top, the valence bands have maxima at Γ (one valley), at a point near k = (0.38, 0, 0.5) (2 valleys, with one spin, 0.01 eV lower), at Γ (one valley, 0.03 eV lower), at the zone-boundary point k = (0.5, 0.5, 0.5) (one valley, 0.04 eV lower) and further off at other points. Here k is in the reciprocal axes of the conventional cell. Valleys with a barrier of under 15 meV between them count as one. Where the coupling parts the spins, a valley that is named for a point may lie beside it.", "The highest power factor is sought among the dopings of 10¹⁷ to 10²¹ per cm³ that give the coefficient the carriers' own sign, and leave the Fermi level within 0.5 eV of the gap. At 300, 600 and 900 K it is still rising at one of those limits."], "on_the_method": {"known_error": "In our only tests with gaps over 1 eV in r²SCAN, on three oxides and TiCoSb, whose gaps reach 2.2 eV, it fell short of all 14 measured coefficients, typically by a third."}}, "run_times": {"this_property": ["r²SCAN+SOC single point with band energies, 4 runs (12 atoms, 48 k-points): from 13 s (bands at 12 k-points) to 28 s (bands at 50 k-points) on 16 vCPUs (AMD EPYC), summing to 83 s.", "r²SCAN+SOC single point with band energies (12 atoms, 48 k-points, bands at 4 k-points): 26 s on 4 vCPUs (AMD EPYC).", "Gaussian-process model of a hybrid's correction to the bands, 3 runs: 2 to 3 s each on 4 vCPUs (AMD EPYC), summing to 8 s.", "HSE06+SOC single point with band energies, 2 runs (12 atoms, 36 k-points, light settings): 2.2 min (bands at 12 k-points) and 3.7 min (bands at 18 k-points) on 16 vCPUs (AMD EPYC).", "BoltzTraP2, band interpolation and Boltzmann transport (12 atoms, 32 bands, 104 irreducible k-points): 19 s on 4 vCPUs (AMD EPYC).", "BoltzTraP2, band interpolation and search for valleys (12 atoms, 32 bands, 104 irreducible k-points): 7 s on 4 vCPUs (AMD EPYC).", "Together these used 2.0 vCPU-hours."]}}